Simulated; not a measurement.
{"material": "amorphous SiO₂/largely crystalline HfO₂ with an oxide layer of Tm", "family": "dipole layers between amorphous silica and largely crystalline hafnia", "design": {"dopant": "Tm", "codopant": null, "share": 50}, "added_cations_1e14_per_cm2": {"Tm": 7.26}, "method": "Learned potentials made this structure. NEP89 quenched the two films, and PET-MAD relaxed them, and then, with every mass set to 25 u, melted the middle of the stack at 5000 K, held it at 3200 K for 4.5 ps, cooled it to 1400 K in 9 ps and then to 100 K, and relaxed it. r²SCAN in our DFT code at 500 eV (PAW, Γ point, dipole correction) then relaxed it for up to 12 steps, towards 0.12 eV/Å. Atoms tagged 0 stayed where the potentials put them, and those tagged 2 moved as one body. The undoped stacks' and crystalline oxides' values were calculated beforehand in our DFT code, with the same PAW files. A threshold shift is the vacuum step of a blank, which is the same stack with a layer of HfO₂, less this stack's. The learned potential is poor for open 4f shells, so it melted Lu in place of Tm, and only the DFT relaxation tells the two apart. There Tm is trivalent, with its 4f electrons held in the core, so their levels are left out of the gap.", "check_against_measurements": "This method missed its check: for six elements, differences between mean shifts were 0.32 V off, where 0.25 was allowed and predicting no change gives 0.44. That supports a large change's direction, and not its size. The other quantities are unchecked. No measured shift was compared for Tm.", "limits": "There is no silicon channel, gate metal or fixed charge, and the layer was put at the interface by hand. The potentials have no explicit long-range electrostatics. PET-MAD's energies favour large dipoles more than r²SCAN's do, so it probably exaggerates differences between layers. The slab's free faces can set its gap. The melt's height is fixed by an assumed volume for each oxide, which the added thickness mostly repeats.", "note": "This is one small glass. Its step scatters from glass to glass by 0.6 to 1.2 V, depending on the layer, so only the mean of many is a prediction. A state's shares are as our DFT code divides it among the atoms, and another division would give other shares.", "caution": "Some of these results are doubtful; see the notes after them.", "zero_of_the_shifts": "The blank only adds HfO₂ to HfO₂, which should shift nothing, yet its vacuum step lies 0.26 ± 0.05 V from that of the stack with no layer, for an unknown cause. So the zero of these shifts is unsure by about that much, and those from the blank were mostly more negative than the measured ones.", "threshold_shift_of_all_cells_V": {"mean": -0.266, "standard_error": 0.083, "cells": 126, "mean_from_the_stack_with_no_layer": -0.01}, "r2SCAN": {"vacuum_step_hafnia_less_silica_eV": -3.12, "slab_gap_eV": 2.954, "highest_filled_state_shares": {"Si": 0.03, "O": 0.95, "Hf": 0.0, "Tm": 0.01}, "lowest_empty_state_shares": {"Si": 0.0, "O": 0.4, "Hf": 0.59, "Tm": 0.01}, "threshold_shift_V": 1.594, "largest_force_left_eV_per_angstrom": 0.111, "dopants": {"Tm": {"effective_coordination_number": 5.01, "oxygen_bond_angstrom": 2.19, "share_of_its_oxygens_on_Si": 0.48, "share_of_its_oxygens_on_Hf": 0.61}}, "Si_O_Si_bridges": 38, "oxygens_on_one_Si": 20, "O_O_bonds": 0}, "structure_from_the_learned_potentials": {"cell_angstrom": [10.5, 10.5, 29.0], "elements": "Si Si O O Si O Si O Si Si O O O O O O Si O O Si O O Si O O O O O Si O O O O Si O O Si Si O O Si O Si Si O O Si Si O O O O O O Si O O O O O O O Si O O Si O Si Si O O Si O O O Hf Hf O Hf Hf O Hf Hf O O O O O O Hf O O O O O O O O O Hf Hf O O O Hf Hf O O O Hf O O O O Hf O Hf O O Hf Hf O Hf Hf Hf Hf O O O O O Hf O Hf O O O O O Hf O O O Hf Tm Tm Tm O O Tm O O O Tm O O O O O O Tm O Tm Tm", "tags": "10101111000111100010000110110000000110011110001110101001110001100001000111221222111212212211122122212112111212222121112212112121112222112121112211111111111111111111", "positions_angstrom": [[10.24, 0.454, 13.76], [3.743, 7.962, 6.1], [9.657, 4.558, 13.087], [6.683, 7.696, 7.995], [8.738, 3.267, 13.46], [1.268, 7.736, 9.482], [7.234, 7.591, 16.305], [2.697, 5.603, 9.123], [7.82, 4.75, 7.153], [2.595, 2.684, 7.429], [5.491, 1.182, 6.266], [6.352, 6.158, 16.358], [8.145, 7.497, 12.26], [3.418, 2.746, 12.775], [6.471, 8.997, 16.34], [7.615, 5.301, 8.671], [2.109, 6.927, 8.409], [10.08, 1.79, 8.266], [6.334, 6.754, 10.447], [6.416, 6.373, 8.879], [4.412, 10.348, 8.228], [3.906, 3.559, 7.748], [4.159, 0.345, 6.692], [7.825, 7.45, 17.954], [10.23, 3.26, 17.939], [9.396, 4.462, 6.989], [10.4, 8.007, 17.992], [5.82, 9.956, 10.497], [6.806, 7.455, 6.383], [1.114, 6.364, 7.277], [6.284, 1.548, 8.763], [2.072, 2.208, 8.866], [2.573, 7.153, 5.248], [4.028, 4.717, 8.869], [5.128, 5.672, 8.216], [0.673, 1.374, 10.845], [0.036, 8.757, 9.258], [6.64, 1.864, 7.197], [7.368, 5.939, 6.127], [1.707, 9.052, 16.405], [0.33, 5.602, 13.607], [9.409, 1.769, 13.267], [9.607, 8.136, 12.189], [9.496, 8.738, 6.455], [3.752, 9.564, 5.8], [1.523, 3.654, 6.756], [5.23, 9.789, 12.047], [0.747, 1.276, 9.272], [4.619, 4.227, 10.278], [0.493, 5.216, 5.06], [3.115, 5.808, 20.413], [6.892, 3.44, 6.92], [7.258, 3.3, 12.811], [9.544, 8.254, 8.016], [1.056, 6.641, 5.685], [9.788, 8.729, 10.689], [0.776, 10.161, 8.924], [6.194, 5.8, 12.958], [3.296, 7.754, 7.664], [2.926, 1.389, 6.539], [8.011, 1.134, 6.8], [1.349, 0.687, 13.633], [6.59, 7.054, 12.031], [10.473, 7.84, 5.503], [5.292, 7.533, 5.767], [9.605, 1.288, 6.772], [10.063, 10.273, 6.39], [5.194, 0.558, 9.485], [0.107, 3.94, 6.052], [7.954, 8.522, 5.913], [10.096, 2.412, 5.663], [1.934, 5.808, 19.273], [2.7, 0.587, 18.081], [10.029, 0.374, 15.398], [1.818, 4.052, 22.123], [8.538, 0.551, 23.505], [6.802, 2.133, 18.538], [4.536, 7.557, 21.93], [3.291, 0.553, 23.515], [5.952, 2.303, 22.404], [2.477, 7.095, 18.408], [4.072, 0.56, 19.774], [1.495, 9.336, 18.383], [9.788, 4.055, 21.919], [3.054, 2.374, 19.807], [9.787, 0.554, 21.923], [4.587, 2.306, 23.881], [5.063, 4.501, 18.129], [4.537, 0.557, 21.927], [0.704, 5.803, 22.405], [8.152, 0.642, 18.231], [8.334, 9.266, 19.952], [0.41, 2.347, 20.219], [9.786, 7.554, 21.92], [1.817, 7.555, 22.125], [5.5, 9.267, 20.282], [9.835, 2.306, 23.879], [7.395, 9.304, 23.929], [7.394, 5.799, 23.934], [6.792, 5.746, 18.605], [5.952, 9.303, 22.407], [0.38, 6.166, 15.126], [1.684, 4.72, 13.506], [2.144, 2.303, 23.94], [9.43, 7.639, 19.705], [9.498, 0.516, 19.816], [3.009, 9.281, 19.817], [2.145, 9.304, 23.939], [0.374, 9.283, 20.23], [3.289, 7.553, 23.516], [7.066, 0.553, 22.113], [4.537, 4.061, 21.929], [1.817, 0.553, 22.126], [5.218, 7.375, 18.31], [0.704, 2.303, 22.408], [5.572, 2.455, 20.205], [5.786, 1.08, 14.909], [2.335, 4.466, 18.448], [9.836, 9.299, 23.879], [8.541, 7.55, 23.506], [9.384, 3.872, 19.711], [7.394, 2.301, 23.928], [4.191, 4.044, 19.894], [4.17, 7.65, 19.949], [0.703, 9.302, 22.408], [1.566, 2.353, 18.313], [7.067, 4.053, 22.114], [0.274, 0.584, 18.207], [5.926, 0.486, 12.99], [4.174, 0.319, 15.419], [7.064, 7.551, 22.121], [3.289, 4.053, 23.516], [9.836, 5.8, 23.876], [8.54, 4.051, 23.504], [0.506, 5.832, 20.021], [8.47, 5.802, 19.849], [4.586, 5.804, 23.891], [5.421, 0.619, 18.375], [2.144, 5.804, 23.936], [2.974, 3.635, 14.503], [8.292, 2.244, 20.093], [6.925, 1.84, 16.465], [4.588, 9.306, 23.885], [5.95, 5.801, 22.412], [6.716, 9.393, 18.445], [6.4, 4.642, 14.633], [10.372, 8.006, 15.778], [0.159, 6.977, 12.67], [9.838, 9.44, 13.222], [9.099, 1.993, 16.466], [4.049, 5.161, 15.152], [5.731, 8.333, 12.533], [7.713, 3.96, 18.282], [2.533, 1.111, 11.783], [4.346, 1.498, 10.499], [8.416, 7.494, 15.288], [3.64, 9.899, 12.139], [5.127, 2.915, 14.596], [8.442, 3.487, 15.069], [2.075, 2.593, 16.168], [2.188, 0.448, 15.633], [5.694, 5.758, 20.313], [4.074, 6.047, 16.968], [5.29, 3.01, 11.743]]}, "structure_after_r2SCAN": {"cell_angstrom": [10.5, 10.5, 29.0], "elements": "Si Si O O Si O Si O Si Si O O O O O O Si O O Si O O Si O O O O O Si O O O O Si O O Si Si O O Si O Si Si O O Si Si O O O O O O Si O O O O O O O Si O O Si O Si Si O O Si O O O Hf Hf O Hf Hf O Hf Hf O O O O O O Hf O O O O O O O O O Hf Hf O O O Hf Hf O O O Hf O O O O Hf O Hf O O Hf Hf O Hf Hf Hf Hf O O O O O Hf O Hf O O O O O Hf O O O Hf Tm Tm Tm O O Tm O O O Tm O O O O O O Tm O Tm Tm", "tags": "10101111000111100010000110110000000110011110001110101001110001100001000111221222111212212211122122212112111212222121112212112121112222112121112211111111111111111111", "positions_angstrom": [[10.068, 0.669, 13.487], [3.743, 7.962, 6.1], [9.674, 4.836, 12.86], [6.683, 7.696, 7.995], [8.696, 3.574, 13.206], [1.267, 7.74, 9.489], [7.014, 8.086, 15.879], [2.694, 5.603, 9.122], [7.82, 4.75, 7.153], [2.595, 2.684, 7.429], [5.491, 1.182, 6.266], [6.034, 6.722, 15.954], [8.122, 7.516, 12.069], [3.109, 2.775, 12.577], [6.359, 9.577, 15.828], [7.615, 5.301, 8.671], [2.109, 6.927, 8.409], [10.08, 1.79, 8.266], [6.239, 6.782, 10.43], [6.416, 6.373, 8.879], [4.412, 10.348, 8.228], [3.906, 3.559, 7.748], [4.159, 0.345, 6.692], [7.452, 7.97, 17.562], [9.794, 3.677, 17.544], [9.396, 4.462, 6.989], [10.021, 8.463, 17.547], [5.831, 9.924, 10.449], [6.806, 7.455, 6.383], [1.114, 6.364, 7.277], [6.284, 1.548, 8.763], [2.072, 2.208, 8.866], [2.573, 7.153, 5.248], [4.028, 4.717, 8.869], [5.128, 5.672, 8.216], [0.539, 1.337, 10.782], [0.077, 8.788, 9.193], [6.64, 1.864, 7.197], [7.368, 5.939, 6.127], [1.538, 9.319, 16.079], [0.286, 5.849, 13.522], [9.392, 2.08, 13.071], [9.464, 8.348, 12.068], [9.496, 8.738, 6.455], [3.752, 9.564, 5.8], [1.523, 3.654, 6.756], [5.194, 9.801, 11.967], [0.741, 1.267, 9.222], [4.587, 4.221, 10.282], [0.493, 5.216, 5.06], [2.646, 6.276, 20.026], [6.892, 3.44, 6.92], [7.235, 3.495, 12.564], [9.544, 8.254, 8.016], [1.056, 6.641, 5.685], [9.793, 8.874, 10.599], [0.871, 10.164, 8.847], [6.166, 5.907, 12.959], [3.296, 7.754, 7.664], [2.926, 1.389, 6.539], [8.011, 1.134, 6.8], [1.18, 0.658, 13.358], [6.548, 7.108, 11.982], [10.473, 7.84, 5.503], [5.292, 7.533, 5.767], [9.605, 1.288, 6.772], [10.063, 10.273, 6.39], [5.212, 0.544, 9.454], [0.107, 3.94, 6.052], [7.954, 8.522, 5.913], [10.096, 2.412, 5.663], [1.498, 6.262, 18.853], [2.291, 0.995, 17.69], [9.864, 0.592, 15.124], [1.325, 4.553, 21.68], [8.044, 1.052, 23.062], [6.423, 2.614, 18.122], [4.043, 8.058, 21.486], [2.798, 1.054, 23.071], [5.459, 2.804, 21.961], [2.113, 7.511, 17.988], [3.646, 0.996, 19.323], [1.084, 9.746, 17.993], [9.295, 4.556, 21.475], [2.644, 2.806, 19.385], [9.294, 1.055, 21.479], [4.094, 2.808, 23.438], [4.533, 5.19, 17.707], [4.044, 1.058, 21.483], [0.211, 6.304, 21.961], [7.757, 1.091, 17.816], [7.898, 9.743, 19.541], [-0.038, 2.817, 19.813], [9.293, 8.056, 21.476], [1.324, 8.056, 21.681], [5.045, 9.764, 19.852], [9.342, 2.807, 23.435], [6.902, 9.805, 23.485], [6.901, 6.3, 23.49], [6.34, 6.282, 18.173], [5.459, 9.804, 21.963], [0.293, 6.287, 15.093], [1.708, 5.136, 13.274], [1.651, 2.805, 23.497], [8.998, 8.111, 19.226], [9.086, 0.984, 19.388], [2.568, 9.712, 19.427], [1.652, 9.805, 23.496], [-0.074, 9.767, 19.806], [2.796, 8.055, 23.073], [6.573, 1.054, 21.67], [4.044, 4.562, 21.486], [1.324, 1.055, 21.683], [4.839, 7.991, 17.837], [0.211, 2.804, 21.965], [5.143, 2.995, 19.749], [5.604, 1.141, 14.729], [1.822, 4.849, 18.146], [9.343, 9.801, 23.436], [8.047, 8.051, 23.062], [8.935, 4.365, 19.258], [6.9, 2.802, 23.484], [3.722, 4.532, 19.431], [3.744, 8.076, 19.483], [0.21, 9.804, 21.964], [1.166, 2.804, 17.909], [6.574, 4.554, 21.671], [-0.132, 1.043, 17.78], [5.851, 0.577, 12.848], [3.936, 0.48, 15.174], [6.57, 8.052, 21.678], [2.796, 4.554, 23.072], [9.342, 6.302, 23.432], [8.047, 4.552, 23.06], [0.055, 6.35, 19.58], [8.017, 6.292, 19.423], [4.093, 6.305, 23.447], [5.028, 1.113, 17.936], [1.65, 6.305, 23.492], [2.846, 3.84, 14.202], [7.861, 2.728, 19.655], [6.635, 2.388, 16.073], [4.095, 9.807, 23.442], [5.456, 6.302, 21.969], [6.308, 9.856, 18.052], [6.276, 4.682, 14.568], [10.26, 8.299, 15.227], [0.072, 7.395, 12.858], [9.473, 9.705, 13.027], [8.876, 2.226, 16.135], [4.008, 5.254, 14.951], [5.762, 8.41, 12.559], [7.213, 4.485, 17.86], [2.471, 1.052, 11.58], [4.337, 1.458, 10.458], [8.261, 7.834, 14.982], [3.608, 9.848, 12.078], [4.981, 2.998, 14.133], [8.403, 3.821, 14.805], [1.789, 2.938, 15.811], [1.954, 0.759, 15.35], [5.223, 6.327, 19.874], [3.768, 6.732, 16.305], [5.219, 2.972, 11.738]]}, "notes_on_the_results": {"known_limit": "Where our DFT code holds a lanthanide's 4f shell in the core, it uses pslibrary's PAW files with an added f projector. That projector was set by agreement with VASP, so a repeat in VASP isn't wholly independent. "}, "run_times": ["melt and quench of 2 cells with the learned potential PET-MAD, 64 runs (164 atoms): 2,026 to 4,630 s each on 4 vCPUs (AMD EPYC, Intel Xeon).", "r²SCAN relaxation in our DFT code, 127 runs (164 atoms): 117 to 1,345 s each on 16 vCPUs (AMD EPYC, Intel Xeon).", "HSE06 single point in our DFT code, 4 runs (164 atoms): 503 to 930 s each on 16 vCPUs (AMD EPYC, Intel Xeon)."]}